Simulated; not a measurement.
{"formula": "Ba2Zn3Sn", "space_group": "Fmmm", "property": "Mössbauer parameters", "of": {"nucleus": "119Sn"}, "method": {"name": "r²SCAN", "program": "dft", "known_error": "In our tests its isomer shifts missed 27 measured ones by 0.12 mm/s on average, and its splittings were typically a quarter off, and too large for tin(II)."}, "notes": ["The parameters are for atoms at rest. Velocities are for the γ ray of 23.87 keV. The splitting has the sign of eQVzz, for the excited level's tabulated quadrupole moment Q of −132 mb (Stone, IAEA, INDC(NDS)-0833, 2021).", "The isomer shift is against CaSnO₃ or SnO₂, from the density at the nucleus by a straight line that is fitted to the measured shifts of 27 sites. How well it ranks similar crystals hasn't been tested.", "Spin–orbit coupling is left out, which can move the gradients at and beside Sn. In our tests it moved some heavy elements' by next to nothing, and Bi's in Bi₂Se₃ by over half."], "values": {"sites": {"Sn": {"isomer_shift_mm_per_s": 1.91, "quadrupole_splitting_mm_per_s": 0.55, "Vzz_1e21_V_per_m2": -6.65, "asymmetry": 0.17, "Vzz_axis": "along b"}}}, "structure": {"cell": {"a": 9.39, "b": 9.635, "c": 16.016}, "sites": [["Ba", "8f", 0.25, 0.25, 0.25], ["Ba", "8h", 0, 0.2328, 0], ["Zn", "8i", 0, 0, 0.1653], ["Zn", "16n", 0.2487, 0, 0.0808], ["Sn", "8i", 0, 0, 0.3359]], "relaxed_in": "r²SCAN", "starting_structure": "a calculated one from the Alexandria database"}, "ground_state": {"method": "r²SCAN", "program": "dft", "energy_above_hull_meV_per_atom": 87, "magnetic_order": "none"}, "notes_on_the_results": {"notes": ["By Löwdin's projections, Sn's valence shell holds 1.52 s and 3.64 p electrons, of which the p orbital along the axis of Vzz holds 1.23 electrons, and the two across it 1.20 each on average. These counts move charge from anions to cations, so they compare only between sites with like neighbours, and to about 0.03 electron. In our tests an imbalance of under 0.2 electron followed the gradient poorly. In a few test crystals an s electron was worth about +3.6 mm/s of shift, and a p electron −0.4."]}, "run_times": {"this_property": ["r²SCAN single point with electric field gradients, 2 runs (12 atoms): 12 s (243 k-points) and 19 s (512 k-points) on 16 vCPUs (AMD EPYC).", "r²SCAN single point (12 atoms, 243 k-points): 16 s on 16 vCPUs (AMD EPYC).", "Together these used 13 vCPU-minutes."]}}